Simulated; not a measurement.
{"formula": "C7H9N", "space_group": "C2/c", "property": "refractive index and optical absorption", "method": {"name": "r²SCAN+rVV10 by independent particles, moved to HSE06's gap, without excitons, local fields, phonons or spin–orbit coupling", "program": "dft", "known_error": "In our tests on three crystals of molecules or rare-gas atoms the refractive index was 6 to 9% too high, partly because their relaxed cells are denser than the measured ones."}, "notes": ["Local fields, which are strong in a molecule or a molecular ion, would lower the index most along its bonds, and can halve the birefringence.", "The onsets rest on HSE06's gap, which is too narrow in such crystals, and leave out excitons, which lower a real edge and so take back much of that error, or reverse it. In our two tests, that gap lay 0.3 and 0.4 eV above the measured edge of absorption.", "Coordinates of k are in the reciprocal axes of the conventional cell.", "The remaining notes are on the crystal's structure and ground state.", "In a crystal of molecules, the gap in r²SCAN+rVV10 was typically 35 to 45% narrower than by G₀W₀ in our tests."], "values": {"refractive_index_at_long_wavelengths": 1.72, "electronic_permittivity": 2.97, "refractive_index_at_589_nm": 1.76, "refractive_index_at_589_nm_by_polarisation": {"at 11° from a": 1.53, "along b": 1.82, "at 49° from c": 1.91}, "birefringence_at_long_wavelengths": 0.336, "birefringence_at_589_nm": 0.377, "abbe_number": 27, "onset_of_direct_absorption_at_1_per_μm_eV": 4.94, "onset_above_band_gap_eV": 0.22, "onset_of_direct_absorption_at_10_per_μm_eV": 5.0, "direct_absorption_at_589_nm_per_μm": 0, "efficiency_of_an_ideal_solar_cell_0.5_μm_thick_by_direct_absorption_percent": 0.0}, "structure": {"cell": {"a": 12.901, "b": 6.223, "c": 9.229, "beta": 127.75}, "sites": [["C", "4e", 0, 0.1156, 0.25], ["C", "8f", 0.0833, 0.2201, 0.9039], ["C", "8f", 0.0886, -0.0039, 0.9127], ["C", "8f", 0.1847, 0.1169, 0.5912], ["H", "4e", 0, 0.2906, 0.25], ["H", "8f", 0.1496, 0.3142, 0.0277], ["H", "8f", 0.1624, 0.0851, 0.686], ["H", "8f", 0.1812, 0.2903, 0.5717], ["H", "8f", 0.2151, 0.4384, 0.3429], ["N", "4e", 0, 0.669, 0.25]], "relaxed_in": "r²SCAN+rVV10", "starting_structure": "a measured one from the Crystallography Open Database"}, "ground_state": {"method": "r²SCAN+rVV10", "program": "dft", "energy_above_hull_meV_per_atom": 128, "magnetic_order": "none"}, "notes_on_the_results": {"notes": ["Every transition is moved up by 0.82 eV, which makes the least direct gap 4.93 eV, as in HSE06. The band gap in HSE06 is 4.72 eV, and without phonons nothing is absorbed between the two.", "The transition across r²SCAN+rVV10's least direct gap, at the zone-boundary point k = (1, 0, 0), is forbidden or nearly so: its Kane energy 2|p|²/m is under 0.01 eV. The first transition at that point whose mean Kane energy is 1 eV or more lies 0.07 eV higher. But absorption is strong just above that gap, so the transition across the least direct gap doesn't describe the edge.", "Some polarisation reaches 1 per μm at 4.93 eV, and at 5.17 eV all of them do, a spread of 0.25 eV. The first polarisation lies at 62° from a and the last at 21° from a, 83° apart.", "Up to 12 eV, the mean ε₂, smoothed by 0.1 eV, has peaks of 4.1 at 5.5 eV and 0.85 at 8.2 eV.", "The remaining notes are on the crystal's structure and ground state.", "Its volume ends 8% smaller than in the measured structure from which it began. The calculation leaves out thermal and zero-point expansion."]}, "run_times": {"this_property": ["HSE06 single point with band energies (34 atoms, 18 k-points, bands at 5 k-points): 17 s on 16 vCPUs (Intel Xeon).", "r²SCAN+rVV10 single point with independent-particle optics (34 atoms, 60 k-points, 30-point k-mesh for the optics, 118 bands, k·p interpolation between the k-points): 10 s on 16 vCPUs (AMD EPYC).", "r²SCAN+rVV10 single point with independent-particle optics (34 atoms, 60 k-points, 1 k-point for the optics, 50 empty bands): 25 s on 16 vCPUs (Intel Xeon).", "Together these used 14 vCPU-minutes."]}}